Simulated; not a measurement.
{"formula": "La6CoTe2", "space_group": "P-62m", "property": "magnetic ordering temperature, exchange couplings and magnons", "method": {"name": "r²SCAN linear response, with a classical Monte Carlo", "program": "The DFT code and UppASD 6.0.2"}, "notes": ["The spins are turned slightly, with all the electrons free to relax, and the energy is mapped on E = −Σ J e·e over pairs of unit vectors, so a positive J favours parallel spins.", "The response is on a k-mesh of 200 points, with 192 empty bands and a smearing of 0.1 eV.", "The model leaves out anisotropy, which can hold a collinear order against a small gain.", "The Curie–Weiss temperature is much rougher than an ordering temperature, and can have the wrong sign where couplings compete.", "A coupling's neighbours are the number of such pairs that an atom of its first site has, on average.", "An element's sites are numbered as they come in the structure.", "The values leave out spin–orbit coupling."], "caution": "Some of these results are doubtful; see the notes after them.", "structure": {"cell": {"a": 8.778, "c": 4.016}, "sites": [["La", "3f", 0.4154, 0, 0], ["La", "3g", 0.7668, 0, 0.5], ["Co", "1a", 0, 0, 0], ["Te", "2d", "1/3", "2/3", 0.5]], "relaxed_in": "r²SCAN+rVV10", "starting_structure": "a calculated one from the Alexandria database"}, "values": {"neel_temperature_K": null, "mean_field_temperature_K": null, "curie_weiss_temperature_K": -7.5, "model_keeps_the_order": false, "magnon_bandwidth_meV": null, "chief_couplings": [{"pair": "La1–Co", "distance_Å": 3.65, "neighbours": 0.667, "spins": "opposed", "J_meV": -0.76}, {"pair": "La1–Co", "distance_Å": 3.65, "neighbours": 0.333, "spins": "parallel", "J_meV": -0.54}, {"pair": "La1–La1", "distance_Å": 4.02, "neighbours": 0.667, "spins": "parallel", "J_meV": 3.03}, {"pair": "La1–La1", "distance_Å": 4.02, "neighbours": 1.33, "spins": "parallel", "J_meV": 1.78}, {"pair": "La1–La1", "distance_Å": 4.57, "neighbours": 1.33, "spins": "opposed", "J_meV": -0.11}, {"pair": "La1–La1", "distance_Å": 4.57, "neighbours": 1.33, "spins": "parallel", "J_meV": 0.05}, {"pair": "La1–La1", "distance_Å": 4.57, "neighbours": 1.33, "spins": "opposed", "J_meV": -0.04}, {"pair": "La1–La1", "distance_Å": 6.09, "neighbours": 2.67, "spins": "opposed", "J_meV": -0.15}, {"pair": "La1–La1", "distance_Å": 6.09, "neighbours": 2.67, "spins": "opposed", "J_meV": -0.08}, {"pair": "La1–La1", "distance_Å": 6.09, "neighbours": 2.67, "spins": "parallel", "J_meV": 0.0}, {"pair": "La1–La1", "distance_Å": 6.32, "neighbours": 1.33, "spins": "opposed", "J_meV": -1.67}, {"pair": "La1–La1", "distance_Å": 6.32, "neighbours": 0.667, "spins": "parallel", "J_meV": 0.23}, {"pair": "La1–La1", "distance_Å": 7.48, "neighbours": 2.67, "spins": "opposed", "J_meV": -1.04}, {"pair": "La1–La1", "distance_Å": 7.48, "neighbours": 1.33, "spins": "parallel", "J_meV": 0.02}, {"pair": "La1–La1", "distance_Å": 8.03, "neighbours": 0.667, "spins": "parallel", "J_meV": 0.46}, {"pair": "La1–La1", "distance_Å": 8.03, "neighbours": 1.33, "spins": "parallel", "J_meV": 0.26}, {"pair": "Co–Co", "distance_Å": 4.02, "neighbours": 2, "spins": "parallel", "J_meV": -0.11}]}, "ground_state": {"method": "r²SCAN+rVV10", "program": "dft", "energy_above_hull_meV_per_atom": 37, "magnetic_order": "antiferromagnetic", "kind_of_order_is_decided_in_this_method": false}, "notes_on_the_results": {"notes": ["No d or f shell in it has a moment of over 0.25 μB, so the model takes the atoms with the largest moments for its spins. Such moments needn't act as rigid spins, so its temperatures may be far off.", "In this calculation it is a metal.", "All of one atom's couplings add up to: La1 +11.9, Co +1.88 meV. In such a sum each counts as positive where it favours this order. The model fades them out between 7 and 14 Å, and each sum is of the faded ones, though the chief couplings are given whole. Pairs that the crystal's symmetry relates have different couplings in this order, which no Heisenberg model on a rigid lattice would give. One cause may be that the order strains the cell, so that the pairs' lengths differ from those listed by up to 0.04 Å. The couplings are therefore averaged, and then add up to: La1 +7.00, Co +1.03 meV. In the model, parallel spins lie 4.0 meV per spin above this order, with the structure held.", "Cooled in UppASD, the model ends in a spiral or canted state, 0.62 meV per spin below this order. That gain is 18.5% of the cooled state's energy. In that state the La1–La1 pairs at 6.32 Å that are parallel in this order have a mean cosine of −0.48, and the La1–La1 pairs at 7.48 Å that are parallel in this order have a mean cosine of −0.50. That is for the averaged couplings. With those that were calculated, a small turn lowers this order's energy.", "In a classical Monte Carlo (UppASD) the cooled state orders at 19 K, against 34 K in mean field. Since that state isn't the collinear order that was calculated, neither of its temperatures is given as a value. Couplings from small turns may not hold so far from the calculated order, so they suggest only that turning some spins would lower it. Moments this small change their size as they turn, which the model leaves out, so the temperatures may be wrong by a factor of two or more.", "The remaining notes are on the crystal's structure and ground state.", "The magnetic order is undecided, since the lowest states are too close to rank with confidence. DFT often gives a metal weak moments that the real one lacks, so this one's may not be real.", "In its magnetic order, a distortion strains the crystal by up to 0.2% and shifts atoms by up to 0.03 Å, which is averaged out in the structure that is given."]}, "run_times": {"this_property": ["r²SCAN single point (18 atoms, 36 k-points, spin-polarised, light settings): 1.9 min on 4 vCPUs (AMD EPYC).", "r²SCAN single point with exchange couplings (18 atoms, 200 k-points, spin-polarised): 69 min on 32 vCPUs (AMD EPYC).", "UppASD, classical Heisenberg Monte Carlo temperature scan with the model's ground state (8 spins and 696 couplings per cell, supercells of some thousands of spins): 1.7 min on 16 vCPUs (AMD EPYC).", "Together these used 37 vCPU-hours."]}}